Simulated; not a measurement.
{"material": "amorphous Hf₄₁Al₃₁Sr₂₈ oxide", "family": "amorphous high-κ oxides", "design": {"base": "Hf", "second": "Al", "second_percent": 31, "third": "Sr", "third_percent": 28, "fourth": null, "fourth_percent": 0, "nitrogen": 0}, "nominal_atomic_percent": {"Al": 12.09, "Hf": 15.98, "O": 61.01, "Sr": 10.92}, "method": "One cell of this glass, which learned potentials quenched from the melt and DFT then relaxed. One cell's values scatter about the glass's. Springs kept the hot anions from pairing. So fast a quench leaves more disorder than a real glass has, and the composition may really crystallise or unmix. VASP then calculated the cells in r²SCAN+rVV10 at one k-point, without spin. A cell counts as relaxed if no force is over 0.15 eV/Å. A learned potential proposes how the ions follow a strain or a field, and directions in which it slides are pinned. That can leave one cell's modulus a fifth too high. The moduli are Voigt's averages, an upper bound. Neighbours are counted within 1.32 times the cation's usual distance to its three nearest anions, and their means are over the cations. The mean bond length averages each kind of bond's median. The formation energy is from the elements' crystals and molecules, whose runs had their own cutoff and k-meshes, with no correction. The electrons' responses are plain r²SCAN's. The spectrum is of independent electrons on a finer mesh, with the empty bands raised by HSE06's shift. Tauc's line is fitted where α is 30,000 to 200,000 per cm, and no gap is given where it ends well below the cells' lowest transitions. The index is at 633 nm, from ε∞ in a finite field, with that spectrum's dispersion.", "check_against_measurements": {"summary": "Against measurements on dense films and bulk glasses of oxides and oxynitrides, this method's mean error, and its root-mean-square error in a change, were: density 1% low and 5% (45 cases); Young's modulus 18% low and 21% (29 cases); index 1% high and 3% (34 cases); dielectric constant κ 3% low and 37% (76 cases); Tauc gap 13% low and 23% (31 cases, and 1 with no value). Over amorphous materials of all sorts, they were 1% high and 2% for 50 bond lengths, and 1% high and 13% for 53 coordination numbers. No formation energy or thermal conductivity was compared.", "properties": {"density": {"bar": "met", "least_change_taken_as_resolved": "12%"}, "Young's modulus": {"bar": "missed, with an error in a change of 21% (23% among films), against a bar of 11% and 64% for predicting no change", "least_change_taken_as_resolved": "26%"}, "refractive index": {"bar": "missed, with an error in a change of 4.1% among films, against a bar of 3.5% and 19% for predicting no change", "least_change_taken_as_resolved": "7%"}, "dielectric constant κ": {"bar": "missed, with an error in a change of 37% (45% among films), against a bar of 15% and 90% for predicting no change", "least_change_taken_as_resolved": "57%"}, "Tauc gap": {"bar": "missed, with an error in a change of 23%, against a bar of 9% and 39% for predicting no change", "least_change_taken_as_resolved": "26%"}, "mean bond length": {"bar": "missed, with an error in a change of 2.7% among films, against a bar of 2% and 22% for predicting no change", "least_change_taken_as_resolved": "4%"}, "mean coordination number": {"bar": "missed, with an error in a change of 13% (15% among films), against a bar of 10% and 69% for predicting no change", "least_change_taken_as_resolved": "17%"}}}, "atoms_in_the_cell": {"Al": 12, "Hf": 16, "O": 61, "Sr": 11}, "density_g_per_cm3": 6.473, "youngs_modulus_gpa": 117.611, "mean_coordination": 6.051, "mean_bond_length_angstrom": 2.211, "formation_energy_ev_per_atom": -3.504, "static_dielectric_constant": 14.731, "refractive_index": 1.891, "tauc_gap_ev": 5.692, "bulk_modulus_gpa": 102.212, "shear_modulus_gpa": 44.951, "electronic_dielectric_constant": 3.49, "hse06_gap_between_levels_at_gamma_ev": 5.281, "failures": [], "structure_from_the_learned_potential": {"cubic_cell_side_angstrom": 10.955, "positions_angstrom": {"Al": [[1.64, 1.3, 5.452], [9.992, 2.77, 6.795], [0.935, 9.885, 6.135], [9.374, 5.339, 8.075], [3.526, 7.521, 5.379], [6.068, 5.179, 7.598], [2.144, 7.696, 7.842], [7.923, 7.451, 6.815], [6.279, 7.018, 4.891], [9.744, 10.146, 0.473], [4.517, 6.421, 2.813], [2.156, 9.363, 3.505]], "Hf": [[7.144, 3.393, 4.907], [7.103, 8.749, 1.978], [4.619, 3.43, 1.98], [7.032, 4.039, 10.094], [10.49, 3.144, 3.786], [7.508, 5.304, 2.475], [4.837, 9.551, 7.448], [7.429, 1.066, 8.971], [1.645, 5.096, 2.29], [9.537, 6.741, 0.472], [4.748, 2.217, 6.841], [4.658, 10.627, 0.809], [6.959, 9.134, 9.748], [2.523, 0.101, 9.133], [10.357, 10.87, 3.239], [3.926, 3.008, 9.801]], "O": [[4.188, 1.496, 2.065], [8.824, 10.541, 9.934], [3.519, 3.449, 7.857], [8.105, 8.351, 8.259], [3.315, 4.334, 3.215], [5.385, 8.287, 8.849], [9.026, 3.512, 5.538], [8.809, 9.943, 2.057], [5.529, 5.388, 1.773], [5.761, 4.007, 6.305], [0.597, 3.415, 2.002], [4.53, 6.329, 4.593], [8.834, 3.886, 2.862], [0.756, 8.304, 6.871], [1.89, 2.24, 9.635], [0.492, 2.71, 5.743], [6.385, 0.067, 10.496], [3.086, 6.699, 1.847], [8.014, 5.19, 0.423], [1.14, 0.434, 7.05], [5.327, 4.997, 9.224], [3.104, 4.052, 0.43], [2.883, 9.298, 7.885], [3.398, 9.72, 10.446], [9.062, 1.38, 3.849], [8.245, 2.444, 10.264], [6.336, 3.181, 3.068], [1.964, 7.023, 9.416], [10.402, 3.9, 8.082], [7.9, 8.032, 0.162], [0.594, 5.051, 4.02], [5.623, 8.746, 0.572], [0.81, 1.345, 3.696], [4.715, 8.85, 5.585], [10.383, 8.54, 0.227], [0.635, 9.364, 2.673], [3.275, 2.035, 5.423], [3.876, 1.121, 10.446], [3.323, 9.901, 2.317], [9.352, 6.442, 6.726], [6.204, 10.512, 2.395], [0.419, 6.076, 1.008], [7.663, 8.228, 5.245], [8.999, 1.466, 7.566], [10.424, 0.674, 1.176], [0.805, 10.499, 9.899], [6.322, 6.668, 6.723], [8.671, 6.944, 2.417], [4.135, 0.493, 7.671], [9.926, 6.18, 9.518], [5.959, 2.407, 8.647], [10.376, 9.96, 5.127], [3.032, 6.647, 6.795], [5.639, 3.1, 0.23], [6.668, 10.495, 7.823], [6.004, 7.526, 3.123], [7.701, 4.793, 8.274], [6.28, 1.585, 5.514], [2.179, 7.845, 4.35], [2.171, 10.457, 4.929], [7.128, 5.446, 4.453]], "Sr": [[1.737, 8.428, 0.617], [10.41, 7.301, 4.631], [1.809, 1.498, 1.299], [8.099, 10.769, 5.753], [2.588, 4.477, 5.642], [4.327, 6.833, 10.502], [10.543, 1.625, 9.622], [1.08, 4.83, 9.795], [4.593, 0.226, 4.106], [7.73, 1.508, 1.704], [10.349, 8.688, 8.787]]}}, "structure_relaxed_by_dft": {"cubic_cell_side_angstrom": 10.951, "positions_angstrom": {"Al": [[1.643, 1.305, 5.453], [10.008, 2.763, 6.803], [0.92, 9.882, 6.131], [9.372, 5.334, 8.067], [3.53, 7.557, 5.369], [6.067, 5.17, 7.585], [2.146, 7.711, 7.845], [7.92, 7.45, 6.802], [6.29, 6.967, 4.87], [9.746, 10.144, 0.486], [4.454, 6.275, 2.834], [2.145, 9.375, 3.497]], "Hf": [[7.194, 3.347, 4.867], [7.096, 8.708, 1.979], [4.624, 3.412, 1.955], [7.028, 4.051, 10.092], [10.508, 3.166, 3.798], [7.481, 5.307, 2.473], [4.822, 9.568, 7.455], [7.42, 1.081, 8.974], [1.663, 5.081, 2.249], [9.53, 6.727, 0.475], [4.76, 2.232, 6.824], [4.659, 10.621, 0.803], [6.962, 9.144, 9.742], [2.514, 0.113, 9.13], [10.307, 10.878, 3.255], [3.926, 3.004, 9.785]], "O": [[4.179, 1.485, 2.062], [8.811, 10.536, 9.939], [3.528, 3.481, 7.842], [8.109, 8.392, 8.22], [3.418, 4.481, 3.207], [5.391, 8.297, 8.839], [9.055, 3.522, 5.554], [8.798, 9.915, 2.061], [5.527, 5.356, 1.727], [5.805, 3.984, 6.296], [0.636, 3.382, 2.006], [4.54, 6.351, 4.62], [8.819, 3.885, 2.917], [0.756, 8.309, 6.88], [1.899, 2.234, 9.601], [0.513, 2.723, 5.752], [6.385, 0.086, 10.502], [3.081, 6.695, 1.813], [8.034, 5.16, 0.441], [1.132, 0.434, 7.057], [5.326, 4.998, 9.218], [3.089, 4.027, 0.452], [2.877, 9.312, 7.905], [3.403, 9.714, 10.439], [8.998, 1.375, 3.882], [8.235, 2.457, 10.262], [6.334, 3.17, 3.041], [1.956, 7.036, 9.419], [10.403, 3.896, 8.096], [7.892, 7.996, 0.144], [0.618, 5.035, 3.999], [5.639, 8.759, 0.559], [0.775, 1.35, 3.712], [4.696, 8.904, 5.583], [10.368, 8.53, 0.239], [0.63, 9.422, 2.65], [3.28, 2.052, 5.406], [3.869, 1.122, 10.447], [3.307, 9.91, 2.305], [9.354, 6.442, 6.722], [6.197, 10.476, 2.412], [0.423, 6.057, 0.999], [7.661, 8.199, 5.213], [8.991, 1.472, 7.573], [10.353, 0.708, 1.199], [0.801, 10.523, 9.963], [6.326, 6.66, 6.713], [8.685, 6.933, 2.417], [4.118, 0.521, 7.685], [9.92, 6.183, 9.51], [5.94, 2.407, 8.646], [10.359, 9.952, 5.126], [3.046, 6.681, 6.795], [5.627, 3.094, 0.215], [6.644, 10.51, 7.84], [6.031, 7.411, 3.079], [7.699, 4.799, 8.283], [6.28, 1.566, 5.515], [2.174, 7.852, 4.334], [2.154, 10.466, 4.927], [7.133, 5.402, 4.462]], "Sr": [[1.732, 8.43, 0.615], [10.37, 7.276, 4.592], [1.787, 1.41, 1.299], [8.084, 10.737, 5.783], [2.605, 4.506, 5.655], [4.343, 6.856, 10.506], [10.524, 1.636, 9.64], [1.099, 4.838, 9.763], [4.6, 0.227, 4.102], [7.713, 1.477, 1.68], [10.343, 8.679, 8.798]]}}, "run_times": ["melt and quench on the learned potential PET-MAD-S 1.6 (with VASP's single points, to correct its pressure), 6 runs (100 atoms): 7,415 to 8,962 s each on 4 vCPUs (AMD EPYC).", "r²SCAN+rVV10 relaxation in VASP, 6 runs (100 atoms): 320 to 1,343 s each on 16 vCPUs (AMD EPYC).", "r²SCAN response to a field in VASP, 4 runs (100 atoms): 1,174 to 1,886 s each on 16 vCPUs (AMD EPYC, Intel Xeon).", "r²SCAN+rVV10 force constants in VASP, 4 runs (100 atoms): 588 to 1,326 s each on 16 vCPUs (AMD EPYC, Intel Xeon).", "r²SCAN+rVV10 elastic constants in VASP, 6 runs (100 atoms): 1,047 to 1,628 s each on 16 vCPUs (AMD EPYC, Intel Xeon).", "HSE06 levels in VASP, 4 runs (100 atoms): 258 to 465 s each on 16 vCPUs (AMD EPYC, Intel Xeon).", "r²SCAN optical spectrum in VASP, 4 runs (100 atoms): 560 to 910 s each on 16 vCPUs (AMD EPYC, Intel Xeon)."]}